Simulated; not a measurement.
{"formula": "HfCrFe", "space_group": "Imma", "property": "electric field gradients and quadrupole couplings", "method": {"name": "r²SCAN", "program": "dft", "known_error": "In our tests on 74 crystals, none a known magnet or with a U, 83 quadrupole couplings lay typically 10% from the measured ones, but small ones can be far off, and in four salts with nearly degenerate d orbitals Fe's Mössbauer splittings were mostly 1.6 to 3 times too large."}, "notes": ["The gradients are for atoms at rest. Vzz is the tensor's principal value of largest size. A coupling is the size of eQVzz/h, for the isotope's tabulated quadrupole moment Q (Stone, IAEA, INDC(NDS)-0833, 2021).", "Spin–orbit coupling is left out, which can move the gradients at and beside Hf. In our tests it moved some heavy elements' by next to nothing, and Bi's in Bi₂Se₃ by over half.", "The remaining notes are on the crystal's structure and ground state.", "r²SCAN puts the magnetic metals Cr, Fe and Co too low in energy beside many of their compounds, so one that has been made can seem unstable, most of all where that element is among its competing phases.", "A non-collinear magnetic order, of which none was calculated, may be lower.", "r²SCAN can give a metal moments that are too large, or that the real one lacks, and can choose the wrong order."], "caution": "Some of these results are doubtful; see the notes after them.", "values": {"sites": {"Hf": {"Vzz_1e21_V_per_m2": 2.69, "asymmetry": 0.54, "isotope": "177Hf", "quadrupole_coupling_size_MHz": 219, "highest_NQR_line_MHz": 45.5}, "Cr": {"Vzz_1e21_V_per_m2": -2.9, "asymmetry": 0.08, "isotope": "53Cr", "quadrupole_coupling_size_MHz": 10.5, "highest_NQR_line_MHz": 5.27}, "Fe": {"Vzz_1e21_V_per_m2": -3.93, "asymmetry": 0.45}}}, "structure": {"cell": {"a": 4.969, "b": 5.02, "c": 7.214}, "sites": [["Hf", "4e", 0, 0.25, 0.6254], ["Cr", "4c", 0.25, 0.25, 0.25], ["Fe", "4a", 0, 0, 0]], "relaxed_in": "r²SCAN", "starting_structure": "a calculated one from the Alexandria database"}, "ground_state": {"method": "r²SCAN", "program": "dft", "energy_above_hull_meV_per_atom": 93, "magnetic_order": "ferrimagnetic"}, "notes_on_the_results": {"notes": ["Among the atoms of Cr, Vzz lies along 2 different directions.", "By Löwdin's projections, Cr's d orbitals hold 5.18 electrons, and dxy + dx²−y² − (dxz + dyz)/2 − dz² is −0.04, with z along the axis of Vzz. These counts move charge from anions to cations, so they compare only between sites with like neighbours, and to about 0.03 electron. A positive imbalance makes Vzz more positive, but uneven p orbitals, which aren't counted, often outweigh it.", "At Hf and Fe, a coarser mesh of k-points may change the gradient by up to a quarter, or by 0.04 × 10²¹ V/m² where it is small.", "The gradients are those of the magnetic state, whose order, uneven filling of the orbitals or slight distortion can give a site a gradient or an asymmetry that the structure's symmetry forbids. Where it makes a site's atoms differ, the largest is given. Vzz runs from −2.90 to −1.91 at Cr. An NQR line leaves out the hyperfine field of that order, which would split it.", "The remaining notes are on the crystal's structure and ground state.", "In its magnetic order, a distortion strains the crystal by up to 2.7%, which is averaged out in the structure that is given."]}, "run_times": {"this_property": ["r²SCAN single point with electric field gradients, 2 runs (6 atoms, spin-polarised): 96 s (13×13×13 k-mesh) and 3.0 min (4,352 k-points) on 16 vCPUs (AMD EPYC).", "r²SCAN single point (6 atoms, 10×10×10 k-mesh, spin-polarised): 56 s on 16 vCPUs (AMD EPYC).", "Together these used 89 vCPU-minutes."]}}